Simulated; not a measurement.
{"formula": "Ca6Ag5Bi", "space_group": "Immm", "property": "orbital make-up of the electronic states", "method": {"name": "r²SCAN, with Löwdin's projections of the states", "program": "our DFT code", "known_error": "In our tests on 61 crystals, our DFT code and VASP agreed within 0.05 eV on a centre and 1 point on a share nine times in ten, but another choice of orbitals often changes a share by 10 to 60% of itself, and typically moves a centre by 0.1 eV, or by 0.3 for an early metal's d and 0.7 for a metal's p."}, "notes": ["Our DFT code projects the states on free atoms' orbitals, made orthogonal by Löwdin's method, and our own script averages over energy, so counts and shares are approximate.", "A shell's centre is the mean energy of the middle 80% of its filled states, over all its element's atoms, and its marks are the means around their 10% and 90% points. Its count includes its share of the bonds, so a formally empty shell has one too.", "Energies are from the Fermi level, and states are counted down to −12 eV, or −17 for Bi 6s and Bi 6p. A shell may have gaps between its marks, so its centre is a mean and needn't be a level. Weight in a distant band can pull a mark far out, and the centre too.", "Densities of states are of both spins, and are converged to about 5%, except beside narrow peaks and in dips. Those at the Fermi level are averaged over about 0.1 eV, so beside a steep edge they take in its tail.", "The empty d shell of Ca is projected on for the shares, and not for the counts.", "The d shell of Ca is wide enough to take in part of the neighbours' states, so its weight at the Fermi level can be too high.", "These states are calculated without spin–orbit coupling, which would split Bi 6p."], "caution": "Some of these results are doubtful; see the notes after them.", "structure": {"cell": {"a": 5.205, "b": 7.529, "c": 15.896}, "sites": [["Ca", "4g", 0, 0.2423, 0], ["Ca", "8l", 0, 0.2526, 0.3315], ["Ag", "2b", 0, 0.5, 0.5], ["Ag", "4i", 0, 0, 0.1656], ["Ag", "4j", 0.5, 0, 0.3264], ["Bi", "2c", 0.5, 0.5, 0]], "relaxed_in": "r²SCAN", "starting_structure": "a calculated one from the Alexandria database"}, "values": {"filled_shells": {"Ag 4d": {"electrons_per_atom": 9.9, "centre_eV": -4.95, "lower_mark_eV": -5.2, "upper_mark_eV": -4.6}, "Bi 6s": {"electrons_per_atom": 1.9, "centre_eV": -11.1, "lower_mark_eV": -11.2, "upper_mark_eV": -8.7}, "Bi 6p": {"electrons_per_atom": 4.8, "centre_eV": -2.4, "lower_mark_eV": -4.3, "upper_mark_eV": -1.0}}, "states_at_the_fermi_level_per_eV_per_atom": 0.47, "mean_states_per_eV_per_atom_in_ranges_from_the_fermi_level": {"−1.5 to 0 eV": 0.34, "−0.3 to 0 eV": 0.47, "0 to 0.3 eV": 0.54, "0 to 1.5 eV": 0.52}, "shares_at_the_fermi_level_percent": {"Ca 3d": 48, "Bi 6p": 3, "Ag 4d": 2, "the rest": 46}, "states_at_the_fermi_level_per_eV_per_atom_of_its_element": {"Ca 3d": 0.46, "Ag 4d": 0.023, "Bi 6s": 0.017, "Bi 6p": 0.18}}, "ground_state": {"method": "r²SCAN", "program": "our DFT code", "energy_above_hull_meV_per_atom": 53, "magnetic_order": "none"}, "notes_on_the_results": {"notes": ["Within 1.5 eV of the Fermi level the density of states, per eV and atom and averaged over about 0.1 eV, is highest (0.60) at +0.30 eV. Within 1.5 eV of the Fermi level it is lowest (0.22) at −1.10 eV.", "The rest of the states lies in shells that aren't named, such as most elements' outer s, or in no orbital, as between the atoms. At the Fermi level it is so large that the named shells are a poor description. Most metals' empty p shells aren't projected on, so their neighbours' counts and shares take in part of that weight."]}, "run_times": {"this_property": ["Our DFT code, r²SCAN single point with density of states, 2 runs (12 atoms, 7×7×7 k-mesh, 13×13×13 k-mesh for the density of states): 64 to 70 s each on 16 vCPUs (AMD EPYC).", "Of these, the runs added for the analysis of the shells (methods run: r²SCAN) used 19 vCPU-minutes.", "Of these, the runs added for the analysis of the Fermi level (methods run: r²SCAN) used 17 vCPU-minutes.", "A calculation may also rest on runs that weren't added for it."]}}